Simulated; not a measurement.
{"formula": "KOH", "space_group": "P2_1/c", "property": "relaxed structure and ground state", "method": {"name": "HSEsol", "program": "dft", "in_general": "The crystal is relaxed with density functional theory in a plane-wave PAW code, using HSEsol, a hybrid of PBEsol with a quarter of exact exchange at short range, with spin. DFT starts from a learned potential's guess (PET-MAD or PET-OMat) where that lies near the starting structure, and from the starting structure too where the guess goes far. A few collinear magnetic orders are tried wherever a moment survives, and the relaxation keeps the starting symmetry unless such an order lowers it. All this is at 0 K, for perfectly ordered crystals, without zero-point energy, spin–orbit coupling, a Hubbard U or long-range dispersion forces. Here r²SCAN relaxes each crystal first and searches its magnetic orders. HSEsol then relaxes it again on a coarser k-mesh, and its energy is corrected to the usual mesh by the change that r²SCAN shows between the two. In HSE06, where we tested it, that leaves an error of about 2 meV per atom in an insulator, and up to 20 in a metal. Where both functionals give a crystal no moments and a gap of over 0.15 eV, and r²SCAN shows that the coarser mesh displaces its structure, that is corrected in the same way.", "caveats": ["HSEsol keeps HSE06's screening length, which HSE06's authors chose partly by its agreement with 13 solids' measured band gaps, and this crystal may have been among them.", "When hot, KOH is cubic, with its OH ions oriented at random. This is an ordered monoclinic form."]}, "values": {"volume_Å3_per_atom": 13.13, "density_g_per_cm3": 2.36, "formation_energy_eV_per_atom": -1.404, "band_gap_eV": 5.62, "least_direct_gap_eV": 5.64, "magnetic_order": "none"}, "structure": {"cell": {"a": 5.536, "b": 3.909, "c": 7.803, "beta": 111.08}, "sites": [["K", "4e", 0.2195, 0.2487, 0.4306], ["O", "4e", 0.2946, 0.7295, 0.2011], ["H", "4e", 0.4359, 0.6054, 0.7341]], "relaxed_in": "HSEsol", "starting_structure": "a measured one, of the deuterated compound, from the Crystallography Open Database", "before_relaxation": {"space_group": "P2_1/c", "cell": {"a": 5.903, "b": 3.942, "c": 7.922, "beta": 113.95}, "sites": [["K", "4e", 0.205, 0.243, 0.441], ["O", "4e", 0.266, 0.736, 0.211], ["H", "4e", 0.431, 0.639, 0.737]]}}, "measured": ["Measured at an unlisted temperature: a = 5.903 Å, b = 3.942 Å, c = 7.922 Å and β = 113.95° (Mach et al., Zeitschrift für anorganische und allgemeine Chemie 553, 187, 1987; COD 1538672). That crystal had deuterium in place of hydrogen. The relaxed volume is 6.5% smaller. In the measured cell, the relaxed fractional coordinates put every atom within 0.22 Å of its measured place."], "notes_on_the_results": {"notes": ["Relaxed KOH: space group P2_1/c, 12 atoms in the primitive cell, 13.13 Å³ per atom, 2.36 g/cm³", "Neighbours: K has 7 O at 2.66 to 3.21 Å. O has 1 H at 0.97 Å and 7 K at 2.66 to 3.21 Å. H has 1 O at 0.97 Å, and faces 1 O at 1.91 Å (O–H···O 178°). The shortest K–K distance is 3.49 Å.", "The strongest bonds, judged by their lengths, form a three-dimensional network, which would be layers without the K–O bonds of 3.15 Å or more.", "DFT ends in this structure both from the starting structure and from a learned potential's guess. Those two relaxations were in r²SCAN, from whose result HSEsol went on.", "Formation energy: −1.404 eV per atom, from bcc K (space group Im-3m), O₂ molecules and H₂ molecules.", "Magnetism: no moments.", "r²SCAN had relaxed the crystal to 13.59 Å³ per atom.", "Band gap (HSEsol): 5.62 eV, indirect, from the zone-boundary point k = (0.5, 0, 0) to Γ. The least direct gap is 5.64 eV, at Γ. On this structure r²SCAN's gap is 4.70 eV, and its least direct gap is 4.72 eV. Here k is in the reciprocal axes of the conventional cell."]}, "run_times": {"this_calculation": ["r²SCAN single point, 5 runs (12 atoms): from 3 s (24 k-points) to 16 s (60 k-points, spin-polarised) on 4 vCPUs, summing to 49 s.", "r²SCAN relaxation, 3 runs (12 atoms): from 20 s (36 k-points, 7 steps) to 30 s (60 k-points, 15 steps) on 4 vCPUs, summing to 72 s.", "HSEsol relaxation (12 atoms, 24 k-points, 6 steps): 47 s on 16 vCPUs (AMD EPYC).", "r²SCAN single point with band energies (12 atoms, 60 k-points, bands at 134 k-points): 2 s on 16 vCPUs (AMD EPYC).", "r²SCAN single point with band energies (12 atoms, 60 k-points, bands at 22 k-points): 10 s on 4 vCPUs (Intel Xeon).", "HSEsol single point with band energies (12 atoms, 36 k-points, bands at 1 k-point): 22 s on 16 vCPUs (AMD EPYC).", "Together these used 28 vCPU-minutes."]}}